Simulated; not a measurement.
{"formula": "Cu(O2)F3", "space_group": "P2/m", "property": "effective masses", "method": {"name": "r²SCAN+rVV10 without spin–orbit coupling or phonons, as the bare bands' conductivity masses, averaged over each edge's carriers at 300 K", "program": "The DFT code and BoltzTraP2 26.3.1", "known_error": "We have no test on magnets or on bands as narrow as its holes', whose masses depend strongly on the functional, and whose real carriers often hop as small polarons."}, "notes": ["The layers lie in the ab plane.", "A carrier's mass is the harmonic mean over directions.", "The distance to the next band is the least at one k-point, among the states within 0.1 eV of the edge.", "The moments are held in their order, which a real crystal may have lost at 300 K. Another order, even of nearly the same energy, can halve or double a heavy mass.", "Values are capped at 50 mₑ. A heavier mass is only rough, and the interpolation's noise can make it far too light.", "The remaining notes are on the crystal's structure and ground state.", "Without a U, the gap in r²SCAN+rVV10 of a compound with moments on an open d shell can be several times too narrow.", "r²SCAN+rVV10 can choose the wrong magnetic order, or give one to a crystal that really has none."], "caution": "Some of these results are doubtful; see the notes after them.", "values": {"electron_mass_mₑ": 2.9, "electron_masses_by_direction_mₑ": {"at 4° from the normal to the bc plane": 1.5, "along b": 5.3, "at 4° from c": 6.2}, "electron_mass_within_layers_mₑ": 2.3, "electron_density_of_states_mass_mₑ": 11, "effective_density_of_conduction_states_at_300_K_per_cm3": 9.4e+20, "distance_to_the_next_conduction_band_of_its_spin_eV": 0.01, "hole_mass_mₑ": 9.8, "hole_masses_by_direction_mₑ": {"along [101]": 5.8, "along b": 8.6, "at 25° from a": "over 50"}, "hole_mass_within_layers_mₑ": 12, "hole_density_of_states_mass_mₑ": 22, "effective_density_of_valence_states_at_300_K_per_cm3": 2.5e+21, "distance_to_the_next_valence_band_of_its_spin_eV": 0.0}, "structure": {"cell": {"a": 3.765, "b": 2.898, "c": 6.65, "beta": 96.1}, "sites": [["Cu", "1a", 0, 0, 0], ["O", "2m", 0.3454, 0, 0.5116], ["F", "1d", 0.5, 0, 0], ["F", "2n", 0.0374, 0.5, 0.1875]], "relaxed_in": "r²SCAN+rVV10", "starting_structure": "a calculated one from the Alexandria database"}, "ground_state": {"method": "r²SCAN+rVV10", "program": "dft", "energy_above_hull_meV_per_atom": 26, "magnetic_order": "antiferromagnetic"}, "notes_on_the_results": {"notes": ["Holes: 5.81 mₑ along [101], 8.61 along b and 54 at 25° from a, with a harmonic mean of 9.78. Within the layers the mass runs from 8.61 mₑ along b to 21.8 along a, with a harmonic mean of 12.4. Their density-of-states mass, with all bands and valleys, is 21.7 mₑ. At the edge's own wavevector, the next band of its spin lies 0.29 eV lower. Among the states within 0.1 eV of the edge, that vertical distance falls to zero.", "The gap of these bands, 0.29 eV, is well under HSE06's, 0.87, but HSE06 can overstate the gaps of such compounds, so either may be the nearer.", "The real crystal may be a metal, without these band edges.", "The magnetic cell is twice as large as the crystal's primitive cell. That folds the bands, so the next band can be the same one, brought from another wavevector.", "The remaining notes are on the crystal's structure and ground state.", "The crystal's relaxation began in space group P-1 with 6 atoms in the primitive cell, and ended within 0.03 Å of the higher symmetry of space group P2/m."]}, "run_times": {"this_property": ["r²SCAN+rVV10 single point with band energies, 6 runs (12 atoms, 720 k-points, spin-polarised): from 24 s (bands at 2 k-points) to 76 s (bands at 113 k-points) on 16 vCPUs, summing to 4.5 min.", "BoltzTraP2, band interpolation and Boltzmann transport (12 atoms, 8 bands, 632 irreducible k-points): 12 s on 4 vCPUs (AMD EPYC).", "Together these used 74 vCPU-minutes."]}}